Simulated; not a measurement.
{"formula": "Rb2Na2ZrTe4", "space_group": "C222", "property": "Bader charges", "method": {"name": "r²SCAN+rVV10, with Bader's analysis of the density", "program": "our DFT code", "known_error": "In our tests on over 100 crystals, our DFT code's and VASP's mean charges of an element differed by 0.01 e in the median, and by about 0.3 e at most, in perchlorates, where our DFT code's match a calculation with all the electrons."}, "notes": ["A Bader charge is not an oxidation state: in a salt it's usually smaller, and in an alloy it also counts how the atoms share the space.", "Our own script averages the atoms' charges, and gives any maximum of the density on a bond between two like atoms of a non-metal or metalloid to those atoms.", "The values leave out spin–orbit coupling.", "The remaining notes are on the crystal's structure and ground state.", "The gap in r²SCAN+rVV10 is typically 20 to 30% too narrow, by our tests."], "structure": {"cell": {"a": 7.065, "b": 14.867, "c": 7.008}, "sites": [["Rb", "4k", 0.25, 0.25, 0.2534], ["Na", "2a", 0, 0, 0], ["Na", "2c", 0.5, 0, 0.5], ["Zr", "2b", 0, 0.5, 0], ["Te", "8l", 0.2193, 0.3868, 0.78]], "relaxed_in": "r²SCAN+rVV10", "starting_structure": "a calculated one, made by putting other elements into a structure from the Materials Project or the Crystallography Open Database and relaxing it with the learned potential PET-OMat"}, "values": {"mean_charges_e": {"Rb": 0.83, "Na": 0.81, "Zr": 1.66, "Te": -1.24}, "mean_basin_volumes_Å3": {"Rb": 34.1, "Na": 10.4, "Zr": 18.2, "Te": 63.3}}, "ground_state": {"method": "r²SCAN+rVV10", "program": "our DFT code", "energy_above_hull_meV_per_atom": 60, "magnetic_order": "none"}, "notes_on_the_results": {"notes": ["The basins leave out 2% of the cell, where the density is under 0.001 electrons per bohr³."]}, "run_times": {"this_property": ["Our DFT code, r²SCAN+rVV10 single point with Bader charges (9 atoms, 120 k-points): 71 s on 4 vCPUs (Intel Xeon)."]}}